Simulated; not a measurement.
{"formula": "Pd13Si2", "space_group": "P-1", "property": "electric field gradients and quadrupole couplings", "method": {"name": "r²SCAN", "program": "our DFT code", "known_error": "In our tests on 74 crystals, 83 quadrupole couplings of various elements lay typically 10% from the measured ones, and within 25% four times in five, though small ones can be far off."}, "notes": ["The gradients are for atoms at rest. Vzz is the tensor's principal value of largest size. A coupling is the size of eQVzz/h, for the isotope's tabulated quadrupole moment Q (Stone, IAEA, INDC(NDS)-0833, 2021). A site's number counts its element's sites in the structure's order."], "caution": "Some of these results are doubtful; see the notes after them.", "values": {"sites": {"Pd1": {"Vzz_1e21_V_per_m2": 1.67, "asymmetry": 0.28, "Vzz_axis": "at 68° to its shortest bond (to Pd)", "isotope": "105Pd", "quadrupole_coupling_size_MHz": 26.7, "highest_NQR_line_MHz": 7.88}, "Pd2": {"Vzz_1e21_V_per_m2": 4.07, "asymmetry": 0.76, "Vzz_axis": "at 31° to its shortest bond (to Si)", "isotope": "105Pd", "quadrupole_coupling_size_MHz": 64.9, "highest_NQR_line_MHz": 17.9}, "Pd3": {"Vzz_1e21_V_per_m2": 1.69, "asymmetry": 0.94, "Vzz_axis": "along its bonds to Pd and Si", "isotope": "105Pd", "quadrupole_coupling_size_MHz": 27.0, "highest_NQR_line_MHz": 7.21}, "Pd4": {"Vzz_1e21_V_per_m2": 0.97, "asymmetry": 0.98, "isotope": "105Pd", "quadrupole_coupling_size_MHz": 15.5, "highest_NQR_line_MHz": 4.11}, "Pd5": {"Vzz_1e21_V_per_m2": -4.88, "asymmetry": 0.58, "Vzz_axis": "at 87° to its shortest bond (to Si)", "isotope": "105Pd", "quadrupole_coupling_size_MHz": 77.8, "highest_NQR_line_MHz": 22.1}, "Pd6": {"Vzz_1e21_V_per_m2": 4.81, "asymmetry": 0.36, "Vzz_axis": "towards a neighbouring Si", "isotope": "105Pd", "quadrupole_coupling_size_MHz": 76.7, "highest_NQR_line_MHz": 22.5}, "Pd7": {"Vzz_1e21_V_per_m2": 4.88, "asymmetry": 0.14, "Vzz_axis": "towards a neighbouring Si", "isotope": "105Pd", "quadrupole_coupling_size_MHz": 77.9, "highest_NQR_line_MHz": 23.3}, "Si": {"Vzz_1e21_V_per_m2": -1.74, "asymmetry": 0.55}}}, "structure": {"cell": {"a": 5.011, "b": 6.467, "c": 7.448, "alpha": 68.97, "beta": 79.75, "gamma": 81.07}, "sites": [["Pd", "1a", 0, 0, 0], ["Pd", "2i", 0.0469, 0.4291, 0.698], ["Pd", "2i", 0.2324, 0.1763, 0.2182], ["Pd", "2i", 0.2489, 0.5978, 0.9467], ["Pd", "2i", 0.2483, 0.0018, 0.6319], ["Pd", "2i", 0.456, 0.3814, 0.3972], ["Pd", "2i", 0.487, 0.7998, 0.1461], ["Si", "2i", 0.1761, 0.7834, 0.4293]], "relaxed_in": "r²SCAN", "starting_structure": "a calculated one from the Alexandria database"}, "ground_state": {"method": "r²SCAN", "program": "our DFT code", "energy_above_hull_meV_per_atom": 33, "magnetic_order": "none"}, "notes_on_the_results": {"notes": ["At Pd1, a coarser mesh of k-points changes the gradient by 6%.", "At Pd4, a coarser mesh of k-points changes the gradient by 13%.", "By Löwdin's projections, Pd5's d orbitals hold 9.32 electrons, and dxy + dx²−y² − (dxz + dyz)/2 − dz² is −0.08, with z along the axis of Vzz; Pd6's d orbitals hold 9.33 electrons, and dxy + dx²−y² − (dxz + dyz)/2 − dz² is +0.10, with z along the axis of Vzz; Pd7's d orbitals hold 9.34 electrons, and dxy + dx²−y² − (dxz + dyz)/2 − dz² is +0.12, with z along the axis of Vzz. These counts move charge from anions to cations, so they compare only between sites with like neighbours, and to about 0.03 electron. A positive imbalance makes Vzz more positive, but uneven p orbitals, which aren't counted, often outweigh it.", "The gradient at Pd1, Pd2, Pd3, Pd4, Pd5, Pd6 and Pd7 is what is left of large parts that cancel. In our repeats of gradients over 0.3 × 10²¹ V/m² that passed our other checks, our DFT code's and VASP's sizes differed by over a quarter at 3 of 36 sites of Pd and 12 of 55 of Pt.", "At Si, a coarser mesh of k-points may change the gradient by up to a quarter, or by 0.04 × 10²¹ V/m² where it is small.", "Where the asymmetry is near 1, Vzz's sign and axis say little."]}, "run_times": {"this_property": ["Our DFT code, r²SCAN single point with electric field gradients, 2 runs (15 atoms): 38 s (420 k-points) and 67 s (880 k-points) on 16 vCPUs (AMD EPYC).", "Our DFT code, r²SCAN single point (15 atoms, 420 k-points): 53 s on 16 vCPUs (AMD EPYC).", "Together these used 42 vCPU-minutes."]}}